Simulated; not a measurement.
{"material": "amorphous Sc₀.₈Zr₀.₂O₁.₃₇N₀.₁₅ on GaN", "family": "amorphous insulators on GaN and silicon carbide", "design": {"channel": "GaN", "host": "Sc", "guest": "Zr", "share": 0.2, "nitrogen": 0.1}, "what": "one cell of amorphous Sc₀.₈Zr₀.₂O₁.₃₇N₀.₁₅", "formula": "Sc32Zr8N6O55", "method": "Quenched from the melt with the learned potential PET-MAD, which also gave the vibrations, and relaxed with its cell in r²SCAN (our DFT code). The gap with vibrations is from one snapshot, so its difference from the gap at rest is noisy. A gap is at Γ. It passes over one filled level for every 20 anions, and up to as many empty ones that are spread over fewer than ten atoms. The optical permittivity is from r²SCAN in VASP.", "check_against_measurements": {"summary": "Barriers for holes were compared with 18 photoemission values from three groups, mostly of simple oxides on GaN. A change of insulator within one group's values was 0.63 eV off, against 1.03 eV for predicting no change, but among the metal oxides alone it was hardly better than predicting no change. Barriers for electrons failed the same check (1.6 eV off, no better than no change), and oxynitrides, the interface's own dipole and the other properties are unchecked.", "properties": {"barrier for holes": {"bar": "missed, with an error in a change of 0.63 eV, where 0.5 was allowed and predicting no change gives 1.03", "least_change_taken_as_resolved": "0.65 eV"}}, "failed": {"barrier for electrons": "an error in a change of 1.63 eV, against a bar of 0.50 and 1.60 for predicting no change"}}, "known_limit": "Against 12 measured cases on GaN and SiC, ten of this method's conduction edges were within about 0.8 eV, as often high as low. MgO's was about 3 eV too low, and that of an oxide of Al and Ti 1.5 eV too high. So a change in the barrier for electrons between insulators was no better than predicting none.", "caveats": ["By our own rule, a cell is partly crystallised if its cations' strongest Bragg peak is over half a perfect crystal's. Glassy ones have 0.15 to 0.4 of it, and some lie between.", "The hybrid's gaps of these glasses can miss those of real films by about 2 eV either way. Silica's is 9.9 eV against a measured 8.9 (Afanas'ev and Stesmans, 2000), and MgO's barriers on GaN are 2.3 eV for holes and 0.1 for electrons, against a measured 1.2 and 2.8 (Supardan and colleagues, 2019)."], "quench_ps": 14.1, "partly_crystallised": false, "gap_ev": {"r2scan": 3.683, "hse06": 4.623, "dielectric_dependent_pbe0": 5.217, "dielectric_dependent_pbe0_with_vibrations": 4.909}, "cations": {"Sc": {"anions_around": 5.594, "median_bond_angstrom": 2.107}, "Zr": {"anions_around": 5.75, "median_bond_angstrom": 2.093}}, "largest_force_left_ev_angstrom": 0.052, "structure_from_learned_potential": {"lattice_angstrom": [[11.048, 0.0, 0.0], [0.0, 11.048, 0.0], [0.0, 0.0, 11.048]], "sites_fractional": [["O", 0.2222, 0.2249, 0.601], ["O", 0.148, 0.0295, 0.4109], ["Zr", 0.7241, 0.9661, 0.6024], ["O", 0.2744, 0.4742, 0.7023], ["Sc", 0.3297, 0.5974, 0.8196], ["Sc", 0.5404, 0.0028, 0.3698], ["N", 0.7891, 0.3215, 0.1821], ["Sc", 0.3681, 0.2547, 0.2881], ["O", 0.4919, 0.7143, 0.0479], ["O", 0.1654, 0.6606, 0.7784], ["Sc", 0.0283, 0.2441, 0.587], ["O", 0.0012, 0.9163, 0.9248], ["Sc", 0.0807, 0.1399, 0.2922], ["O", 0.5728, 0.8846, 0.5216], ["O", 0.2156, 0.33, 0.9814], ["Sc", 0.4749, 0.5359, 0.089], ["Sc", 0.5738, 0.2716, 0.5045], ["Sc", 0.741, 0.4973, 0.2798], ["O", 0.0324, 0.4537, 0.1691], ["Sc", 0.8318, 0.1931, 0.7853], ["O", 0.9104, 0.5136, 0.3838], ["Zr", 0.787, 0.2039, 0.3308], ["Zr", 0.8768, 0.4169, 0.0564], ["Sc", 0.4058, 0.2776, 0.0067], ["O", 0.8902, 0.7229, 0.8461], ["O", 0.973, 0.252, 0.3954], ["O", 0.0953, 0.6692, 0.0651], ["O", 0.2251, 0.7272, 0.5195], ["O", 0.9699, 0.6426, 0.6188], ["N", 0.8146, 0.856, 0.4878], ["Zr", 0.7727, 0.6533, 0.7225], ["N", 0.7988, 0.5682, 0.1031], ["O", 0.6356, 0.8643, 0.2788], ["Sc", 0.6406, 0.7365, 0.4292], ["N", 0.0192, 0.7726, 0.3285], ["O", 0.5364, 0.3431, 0.6644], ["O", 0.6668, 0.1108, 0.728], ["O", 0.5564, 0.176, 0.9668], ["O", 0.5182, 0.4256, 0.9549], ["N", 0.4447, 0.3737, 0.4208], ["Sc", 0.8134, 0.8915, 0.8786], ["Sc", 0.2028, 0.2485, 0.8247], ["Sc", 0.4022, 0.542, 0.362], ["Sc", 0.8396, 0.4342, 0.5547], ["O", 0.2594, 0.8776, 0.1944], ["O", 0.8197, 0.0725, 0.9745], ["O", 0.7902, 0.4733, 0.729], ["Sc", 0.2094, 0.4573, 0.111], ["O", 0.4064, 0.0129, 0.6697], ["Sc", 0.1903, 0.8515, 0.3648], ["Sc", 0.0679, 0.7412, 0.9062], ["O", 0.3872, 0.3861, 0.1588], ["O", 0.4787, 0.6622, 0.4734], ["O", 0.4612, 0.9513, 0.8932], ["O", 0.5727, 0.5729, 0.2484], ["O", 0.237, 0.8337, 0.9485], ["O", 0.3597, 0.9146, 0.4291], ["O", 0.2274, 0.4866, 0.4597], ["Sc", 0.5505, 0.7848, 0.8797], ["Sc", 0.9545, 0.6727, 0.1795], ["O", 0.175, 0.9505, 0.6649], ["O", 0.7752, 0.3179, 0.9203], ["O", 0.3083, 0.5651, 0.991], ["Sc", 0.2578, 0.0118, 0.065], ["O", 0.6818, 0.1002, 0.4654], ["O", 0.6139, 0.6106, 0.8094], ["Zr", 0.503, 0.1059, 0.8023], ["O", 0.7191, 0.3576, 0.4231], ["Sc", 0.0704, 0.4151, 0.3661], ["Zr", 0.9112, 0.6967, 0.4556], ["O", 0.1009, 0.0767, 0.1227], ["Zr", 0.1463, 0.5855, 0.6059], ["O", 0.4027, 0.753, 0.7477], ["O", 0.1896, 0.2906, 0.2901], ["O", 0.6486, 0.1254, 0.2339], ["Sc", 0.282, 0.7298, 0.0951], ["O", 0.2145, 0.0666, 0.8808], ["N", 0.0255, 0.1985, 0.7721], ["Sc", 0.6707, 0.7379, 0.1373], ["O", 0.8993, 0.0608, 0.2609], ["Sc", 0.3371, 0.3661, 0.5728], ["O", 0.7803, 0.6907, 0.3048], ["O", 0.847, 0.2594, 0.6158], ["O", 0.8714, 0.8376, 0.1318], ["O", 0.8752, 1.0, 0.7257], ["O", 0.6844, 0.8331, 0.9858], ["Sc", 0.7016, 0.1856, 0.0623], ["Sc", 0.9459, 0.9995, 0.0834], ["Sc", 0.401, 0.7956, 0.5584], ["Sc", 0.8292, 0.8938, 0.3043], ["O", 0.3621, 0.1411, 0.1351], ["Sc", 0.627, 0.4229, 0.8104], ["O", 0.0332, 0.4197, 0.5652], ["O", 0.3812, 0.239, 0.8228], ["O", 0.6905, 0.8358, 0.7427], ["O", 0.2989, 0.5967, 0.2215], ["Zr", 0.0566, 0.0188, 0.7796], ["Sc", 0.2899, 0.0585, 0.534], ["O", 0.7394, 0.6162, 0.5383], ["Sc", 0.3085, 0.909, 0.7968], ["O", 0.4332, 0.1409, 0.4312]]}, "structure_after_r2scan": {"lattice_angstrom": [[11.372, -0.099, -0.201], [-0.099, 11.074, 0.094], [-0.201, 0.094, 10.727]], "sites_fractional": [["O", 0.2246, 0.2266, 0.621], ["O", 0.155, 0.0313, 0.4115], ["Zr", 0.7223, 0.974, 0.5888], ["O", 0.2968, 0.5094, 0.6704], ["Sc", 0.304, 0.616, 0.8284], ["Sc", 0.5201, 0.0033, 0.3598], ["N", 0.7884, 0.322, 0.1882], ["Sc", 0.3575, 0.2621, 0.3128], ["O", 0.501, 0.6937, 0.0255], ["O", 0.1336, 0.6133, 0.7808], ["Sc", 0.0368, 0.2593, 0.5967], ["O", 0.0093, 0.9092, 0.916], ["Sc", 0.0784, 0.1431, 0.2961], ["O", 0.5772, 0.8851, 0.5044], ["O", 0.2379, 0.2936, 0.9947], ["Sc", 0.4623, 0.5359, 0.1109], ["Sc", 0.5705, 0.2802, 0.5072], ["Sc", 0.7432, 0.4964, 0.2783], ["O", 0.0359, 0.435, 0.1477], ["Sc", 0.8382, 0.1836, 0.7856], ["O", 0.8988, 0.5192, 0.3814], ["Zr", 0.7951, 0.2048, 0.3453], ["Zr", 0.873, 0.42, 0.0556], ["Sc", 0.4263, 0.2737, 0.0171], ["O", 0.8779, 0.721, 0.8518], ["O", 0.9754, 0.2551, 0.4029], ["O", 0.0751, 0.673, 0.0625], ["O", 0.2472, 0.7205, 0.5086], ["O", 0.9699, 0.6784, 0.6114], ["N", 0.8273, 0.9121, 0.4552], ["Zr", 0.7646, 0.6586, 0.7167], ["N", 0.8012, 0.5706, 0.1013], ["O", 0.607, 0.8603, 0.2587], ["Sc", 0.6221, 0.7277, 0.4011], ["N", 0.0364, 0.7547, 0.3332], ["O", 0.5504, 0.3281, 0.6851], ["O", 0.6734, 0.1001, 0.7347], ["O", 0.567, 0.172, 0.9755], ["O", 0.5258, 0.4232, 0.9745], ["N", 0.4205, 0.3821, 0.457], ["Sc", 0.8138, 0.8903, 0.8833], ["Sc", 0.2097, 0.2133, 0.8368], ["Sc", 0.3474, 0.5529, 0.4126], ["Sc", 0.8415, 0.437, 0.556], ["O", 0.2569, 0.8638, 0.1879], ["O", 0.8327, 0.0764, 0.964], ["O", 0.784, 0.4781, 0.7227], ["Sc", 0.2155, 0.4178, 0.1181], ["O", 0.4121, 0.0093, 0.671], ["Sc", 0.1924, 0.8507, 0.3663], ["Sc", 0.0541, 0.7266, 0.8901], ["O", 0.3932, 0.3724, 0.1704], ["O", 0.4771, 0.665, 0.4734], ["O", 0.4633, 0.9504, 0.9005], ["O", 0.5893, 0.5882, 0.2484], ["O", 0.2387, 0.7784, 0.9183], ["O", 0.3615, 0.9241, 0.4255], ["O", 0.1744, 0.5049, 0.43], ["Sc", 0.5522, 0.7805, 0.8677], ["Sc", 0.9403, 0.6987, 0.1753], ["O", 0.1828, 0.9457, 0.661], ["O", 0.7788, 0.3164, 0.9178], ["O", 0.2958, 0.5443, 0.9993], ["Sc", 0.2757, 0.0166, 0.088], ["O", 0.6682, 0.1188, 0.4675], ["O", 0.6188, 0.6105, 0.8076], ["Zr", 0.5137, 0.1022, 0.8059], ["O", 0.7132, 0.3617, 0.4241], ["Sc", 0.0452, 0.4226, 0.3424], ["Zr", 0.9008, 0.7405, 0.4474], ["O", 0.1217, 0.0769, 0.132], ["Zr", 0.1289, 0.5935, 0.5904], ["O", 0.4024, 0.7555, 0.7457], ["O", 0.1853, 0.2965, 0.2831], ["O", 0.6859, 0.0934, 0.2315], ["Sc", 0.2476, 0.7072, 0.0986], ["O", 0.2205, 0.0407, 0.8935], ["N", 0.0313, 0.1823, 0.7797], ["Sc", 0.659, 0.7261, 0.1249], ["O", 0.9094, 0.0819, 0.2404], ["Sc", 0.3656, 0.3533, 0.6377], ["O", 0.784, 0.7225, 0.2894], ["O", 0.8555, 0.2585, 0.6133], ["O", 0.8783, 0.8625, 0.1178], ["O", 0.8754, 0.995, 0.7179], ["O", 0.6803, 0.8407, 0.9827], ["Sc", 0.7202, 0.1785, 0.0623], ["Sc", 0.9678, 0.0107, 0.0732], ["Sc", 0.4125, 0.8017, 0.5585], ["Sc", 0.7835, 0.9309, 0.2655], ["O", 0.3886, 0.1273, 0.1723], ["Sc", 0.6347, 0.4258, 0.8276], ["O", 0.0227, 0.4328, 0.59], ["O", 0.3868, 0.2334, 0.8208], ["O", 0.6925, 0.8364, 0.7328], ["O", 0.3164, 0.5891, 0.2289], ["Zr", 0.0516, 0.0033, 0.7624], ["Sc", 0.2922, 0.0622, 0.5388], ["O", 0.7415, 0.6433, 0.5254], ["Sc", 0.3127, 0.9077, 0.8032], ["O", 0.4372, 0.1465, 0.4424]]}, "run_times": ["r²SCAN and HSE06 on the channel's crystal in our DFT code (4 atoms): 11 s on 16 vCPUs (Intel Xeon).", "melt, quench and vibrations of the glass with PET-MAD, 6 runs (101 atoms): 845 to 1,764 s each on 4 vCPUs (AMD EPYC, Intel Xeon).", "r²SCAN relaxation of the glass in our DFT code, 6 runs (101 atoms): 99 to 674 s each on 16 vCPUs (AMD EPYC, Intel Xeon).", "levels of the glass in our DFT code, once with HSE06 and twice with dielectric-dependent PBE0, 6 runs (101 atoms): 219 to 542 s each on 16 vCPUs (AMD EPYC, Intel Xeon).", "melt and quench of the insulator on the channel with PET-MAD, 10 runs (290 atoms): 851 to 1,821 s each on 16 vCPUs (AMD EPYC, Intel Xeon).", "r²SCAN relaxation of the stack in our DFT code, 10 runs (380 atoms): 375 to 985 s each on 16 vCPUs (AMD EPYC, Intel Xeon)."]}